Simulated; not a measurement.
{"formula": "YAu2O4", "space_group": "C2/c", "property": "band gap and magnetic moments under pressure", "method": {"name": "r²SCAN, from cells of slightly less and more volume with the shape and atoms relaxed, at 0 K", "program": "dft", "known_error": "In our tests of r²SCAN on nine mostly stiff crystals without moments, the gap's dE/d ln V was on average 1.0 eV from the measured one and its dE/dP 7 meV per GPa, though a soft crystal's error per GPa can be many times that, and those tests say nothing of a magnet's slopes."}, "notes": ["The slopes leave out spin–orbit coupling, which can change them.", "The remaining notes are on the crystal's structure and ground state.", "r²SCAN can choose the wrong magnetic order, or give one to a crystal that really has none."], "caution": "Some of these results are doubtful; see the notes after them.", "values": {"gap_slope_with_pressure_meV_per_GPa": -0.9, "gap_slope_with_log_volume_eV": 0.15, "least_direct_gap_slope_with_log_volume_eV": 0.29, "log_moment_slope_with_log_volume": 0.19, "hydrostatic_bulk_modulus_GPa": 159}, "structure": {"cell": {"a": 8.311, "b": 10.007, "c": 5.926, "beta": 133.02}, "sites": [["Y", "4e", 0, 0.3756, 0.25], ["Au", "4a", 0, 0, 0], ["Au", "4c", 0.25, 0.25, 0], ["O", "8f", 0.1749, 0.1832, 0.2383], ["O", "8f", 0.1795, 0.4275, 0.0788]], "relaxed_in": "r²SCAN", "starting_structure": "a guess, made by putting other elements into another crystal's structure, and relaxing or resizing it with learned potentials"}, "ground_state": {"method": "r²SCAN", "program": "dft", "energy_above_hull_meV_per_atom": 35, "band_gap_eV": 0.71, "band_gap_with_spin_orbit_eV": 0.69, "magnetic_order": "antiferromagnetic"}, "notes_on_the_results": {"notes": ["With 2% less and more volume (steps of 0.02 in ln V), and the shape and atoms relaxed, in the same magnetic order, the pressure changes by +3.32 and −3.02 GPa, which is a bulk modulus of 159 GPa. Each 1% of volume changes a by 0.40%, b by 0.25% and c by 0.32%, and the angles too.", "The r²SCAN gap changes by −3 meV when squeezed and by +3 meV when stretched, so dE/d ln V is 0.15 eV and dE/dP is −0.9 meV per GPa.", "The least direct gap changes by −6 meV when squeezed and by +5 meV when stretched, so its dE/d ln V is 0.29 eV and its dE/dP is −1.8 meV per GPa.", "The integral of the spin density's size, which is 0.15 μB per atom, changes by −0.38% when squeezed and by +0.37% when stretched, so d ln m/d ln V is 0.19.", "A slope of under 1 eV in the volume is within the method's error, so even its sign is unsure.", "The remaining notes are on the crystal's structure and ground state.", "Without a U, the gap in r²SCAN of a compound with moments on an open d shell can be several times too narrow."]}, "run_times": {"this_property": ["r²SCAN relaxation in a fixed cell, 7 runs (28 atoms, 120 k-points, spin-polarised): from 44 s (2 steps) to 88 s (5 steps) on 16 vCPUs (AMD EPYC), summing to 8.2 min.", "r²SCAN single point with band energies, 3 runs (28 atoms, 120 k-points, bands at 50 k-points, spin-polarised): 37 to 43 s each on 16 vCPUs (AMD EPYC), summing to 2.0 min.", "Together these used 2.7 vCPU-hours."]}}